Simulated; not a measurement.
{"material": "amorphous Sm₀.₇Si₀.₃O₁.₆₅ on 4H-SiC", "family": "amorphous insulators on GaN and silicon carbide", "design": {"channel": "4H-SiC", "host": "Sm", "guest": "Si", "share": 0.3, "nitrogen": 0}, "what": "one periodic stack of amorphous Sm₀.₇Si₀.₃O₁.₆₅ and 4H-SiC(0001), with two interfaces", "formula": "Sm26C120H24O73Si131", "method": "Quenched from the melt with the learned potential PET-MAD, and partly relaxed in r²SCAN (our DFT code) with the channel's inner planes held. The barriers use this stack's line-up, HSE06 edges for the channel, and dielectric-dependent PBE0 edges for the vibrating glass. The channel is two mirrored halves, whose backs are capped with hydrogen and face each other across a gap.", "check_against_measurements": {"summary": "Barriers for holes were compared with 18 photoemission values from three groups, mostly of simple oxides on GaN. A change of insulator within one group's values was 0.63 eV off, against 1.03 eV for predicting no change, but among the metal oxides alone it was hardly better than predicting no change. Barriers for electrons failed the same check (1.6 eV off, no better than no change), and oxynitrides, the interface's own dipole and the other properties are unchecked.", "properties": {"barrier for holes": {"bar": "missed, with an error in a change of 0.63 eV, where 0.5 was allowed and predicting no change gives 1.03", "least_change_taken_as_resolved": "0.65 eV"}}, "failed": {"barrier for electrons": "an error in a change of 1.63 eV, against a bar of 0.50 and 1.60 for predicting no change"}}, "known_limit": "Against 12 measured cases on GaN and SiC, ten of this method's conduction edges were within about 0.8 eV, as often high as low. MgO's was about 3 eV too low, and that of an oxide of Al and Ti 1.5 eV too high. So a change in the barrier for electrons between insulators was no better than predicting none. Where our DFT code holds a lanthanide's 4f shell in the core, it uses pslibrary's PAW files with an added f projector. That projector was set by agreement with VASP, so a repeat in VASP isn't wholly independent.", "caveats": ["The learned potential treated Sm as Y. DFT has Sm with its 4f shell in the core, so the edges leave out any 4f levels.", "By our own rule, a cell is partly crystallised if its cations' strongest Bragg peak is over half a perfect crystal's. Glassy ones have 0.15 to 0.4 of it, and some lie between.", "The hybrid's gaps of these glasses can miss those of real films by about 2 eV either way. Silica's is 9.9 eV against a measured 8.9 (Afanas'ev and Stesmans, 2000), and MgO's barriers on GaN are 2.3 eV for holes and 0.1 for electrons, against a measured 1.2 and 2.8 (Supardan and colleagues, 2019)."], "quench_ps": 13.8, "partly_crystallised": false, "strongest_bragg_peak_of_the_cations": 0.406, "barriers_ev": {"electrons": 1.25, "holes": 1.715}, "r2scan_gap_at_one_k_point_ev": 2.683, "largest_force_left_ev_angstrom": 0.055, "structure_from_learned_potential": {"lattice_angstrom": [[9.228, 5.328, 0.0], [-9.228, 5.328, 0.0], [0.0, 0.0, 45.149]], "sites_fractional": [["Si", 0.0012, 0.5017, 0.6073], ["Si", 0.1686, 0.8349, 0.6068], ["Si", 0.0078, 0.0088, 0.6054], ["Si", 0.1691, 0.3389, 0.604], ["Si", 0.3334, 0.6694, 0.6076], ["Si", 0.3373, 0.1702, 0.6053], ["Si", 0.502, 0.5023, 0.6094], ["Si", 0.6691, 0.8338, 0.6086], ["Si", 0.5018, 0.0032, 0.6069], ["Si", 0.67, 0.3348, 0.6098], ["Si", 0.8366, 0.6675, 0.6084], ["Si", 0.8346, 0.1686, 0.6062], ["C", 0.1677, 0.6685, 0.593], ["C", 0.3345, 0.0022, 0.5929], ["C", 0.1718, 0.1722, 0.5915], ["C", 0.3369, 0.5047, 0.5932], ["C", 0.5027, 0.8351, 0.594], ["C", 0.5042, 0.3364, 0.5942], ["C", 0.6691, 0.6681, 0.5944], ["C", 0.8358, 0.0009, 0.5937], ["C", 0.6685, 0.1694, 0.5933], ["C", 0.8342, 0.5008, 0.5939], ["C", 0.0021, 0.8373, 0.5937], ["C", 0.0008, 0.3352, 0.5924], ["Si", 0.1667, 0.6669, 0.5513], ["Si", 0.3335, 0.0002, 0.551], ["Si", 0.1676, 0.1674, 0.5502], ["Si", 0.3345, 0.5013, 0.5513], ["Si", 0.5005, 0.8334, 0.5517], ["Si", 0.5014, 0.3343, 0.5518], ["Si", 0.6668, 0.6666, 0.5521], ["Si", 0.8332, 0.9995, 0.5513], ["Si", 0.6669, 0.1676, 0.5515], ["Si", 0.8329, 0.4998, 0.5519], ["Si", 0.9999, 0.8336, 0.5514], ["Si", 0.9997, 0.3338, 0.5508], ["C", 0.1667, 0.5, 0.5374], ["C", 0.3333, 0.8333, 0.5374], ["C", 0.1667, 1.0, 0.5374], ["C", 0.3333, 0.3333, 0.5374], ["C", 0.5, 0.6667, 0.5374], ["C", 0.5, 0.1667, 0.5374], ["C", 0.6667, 0.5, 0.5374], ["C", 0.8333, 0.8333, 0.5374], ["C", 0.6667, 1.0, 0.5374], ["C", 0.8333, 0.3333, 0.5374], ["C", 0.0, 0.6667, 0.5374], ["C", 0.0, 0.1667, 0.5374], ["Si", 0.1667, 0.5, 0.4954], ["Si", 0.3333, 0.8333, 0.4954], ["Si", 0.1667, 1.0, 0.4954], ["Si", 0.3333, 0.3333, 0.4954], ["Si", 0.5, 0.6667, 0.4954], ["Si", 0.5, 0.1667, 0.4954], ["Si", 0.6667, 0.5, 0.4954], ["Si", 0.8333, 0.8333, 0.4954], ["Si", 0.6667, 1.0, 0.4954], ["Si", 0.8333, 0.3333, 0.4954], ["Si", 0.0, 0.6667, 0.4954], ["Si", 0.0, 0.1667, 0.4954], ["C", 0.1667, 0.6667, 0.4815], ["C", 0.3333, 0.0, 0.4815], ["C", 0.1667, 0.1667, 0.4815], ["C", 0.3333, 0.5, 0.4815], ["C", 0.5, 0.8333, 0.4815], ["C", 0.5, 0.3333, 0.4815], ["C", 0.6667, 0.6667, 0.4815], ["C", 0.8333, 0.0, 0.4815], ["C", 0.6667, 0.1667, 0.4815], ["C", 0.8333, 0.5, 0.4815], ["C", 0.0, 0.8333, 0.4815], ["C", 0.0, 0.3333, 0.4815], ["Si", 0.1667, 0.6667, 0.4397], ["Si", 0.3333, 0.0, 0.4397], ["Si", 0.1667, 0.1667, 0.4397], ["Si", 0.3333, 0.5, 0.4397], ["Si", 0.5, 0.8333, 0.4397], ["Si", 0.5, 0.3333, 0.4397], ["Si", 0.6667, 0.6667, 0.4397], ["Si", 0.8333, 0.0, 0.4397], ["Si", 0.6667, 0.1667, 0.4397], ["Si", 0.8333, 0.5, 0.4397], ["Si", 0.0, 0.8333, 0.4397], ["Si", 0.0, 0.3333, 0.4397], ["C", 1.0, 0.5, 0.4258], ["C", 0.1667, 0.8333, 0.4258], ["C", 0.0, 0.0, 0.4258], ["C", 0.1667, 0.3333, 0.4258], ["C", 0.3333, 0.6667, 0.4258], ["C", 0.3333, 0.1667, 0.4258], ["C", 0.5, 0.5, 0.4258], ["C", 0.6667, 0.8333, 0.4258], ["C", 0.5, 1.0, 0.4258], ["C", 0.6667, 0.3333, 0.4258], ["C", 0.8333, 0.6667, 0.4258], ["C", 0.8333, 0.1667, 0.4258], ["Si", 1.0, 0.5, 0.3839], ["Si", 0.1667, 0.8333, 0.3839], ["Si", 0.0, 0.0, 0.3839], ["Si", 0.1667, 0.3333, 0.3839], ["Si", 0.3333, 0.6667, 0.3839], ["Si", 0.3333, 0.1667, 0.3839], ["Si", 0.5, 0.5, 0.3839], ["Si", 0.6667, 0.8333, 0.3839], ["Si", 0.5, 1.0, 0.3839], ["Si", 0.6667, 0.3333, 0.3839], ["Si", 0.8333, 0.6667, 0.3839], ["Si", 0.8333, 0.1667, 0.3839], ["C", 0.1667, 0.6667, 0.3699], ["C", 0.3333, 0.0, 0.3699], ["C", 0.1667, 0.1667, 0.3699], ["C", 0.3333, 0.5, 0.3699], ["C", 0.5, 0.8333, 0.3699], ["C", 0.5, 0.3333, 0.3699], ["C", 0.6667, 0.6667, 0.3699], ["C", 0.8333, 0.0, 0.3699], ["C", 0.6667, 0.1667, 0.3699], ["C", 0.8333, 0.5, 0.3699], ["C", 0.0, 0.8333, 0.3699], ["C", 0.0, 0.3333, 0.3699], ["H", 0.1667, 0.6667, 0.3462], ["H", 0.3333, 0.0, 0.3462], ["H", 0.1667, 0.1667, 0.3462], ["H", 0.3333, 0.5, 0.3462], ["H", 0.5, 0.8333, 0.3462], ["H", 0.5, 0.3333, 0.3462], ["H", 0.6667, 0.6667, 0.3462], ["H", 0.8333, 0.0, 0.3462], ["H", 0.6667, 0.1667, 0.3462], ["H", 0.8333, 0.5, 0.3462], ["H", 0.0, 0.8333, 0.3462], ["H", 0.0, 0.3333, 0.3462], ["Si", 0.9981, 0.5022, 0.0004], ["Si", 0.1712, 0.8382, 0.9999], ["Si", 0.9987, 0.0018, 0.9976], ["Si", 0.1654, 0.3372, 0.9985], ["Si", 0.3328, 0.6681, 0.0027], ["Si", 0.3335, 0.1739, 0.9991], ["Si", 0.5059, 0.5062, 0.9982], ["Si", 0.6644, 0.8402, 0.0009], ["Si", 0.501, 0.0062, 0.0037], ["Si", 0.6647, 0.3325, 0.0006], ["Si", 0.8337, 0.6684, 0.0001], ["Si", 0.8326, 0.1675, 0.999], ["C", 0.1661, 0.6687, 0.0141], ["C", 0.3336, 0.0067, 0.0142], ["C", 0.1646, 0.169, 0.0126], ["C", 0.3363, 0.5018, 0.0129], ["C", 0.4986, 0.836, 0.0156], ["C", 0.5, 0.3386, 0.0134], ["C", 0.6675, 0.6727, 0.013], ["C", 0.8332, 0.0018, 0.0132], ["C", 0.6688, 0.1689, 0.015], ["C", 0.8318, 0.5016, 0.0142], ["C", 0.0018, 0.836, 0.0125], ["C", 0.999, 0.3351, 0.0133], ["Si", 0.1661, 0.6668, 0.0561], ["Si", 0.333, 0.0015, 0.0561], ["Si", 0.166, 0.1669, 0.055], ["Si", 0.334, 0.4996, 0.0555], ["Si", 0.5001, 0.8337, 0.0569], ["Si", 0.4997, 0.3345, 0.0555], ["Si", 0.6666, 0.6675, 0.0556], ["Si", 0.8336, 0.0005, 0.0555], ["Si", 0.6677, 0.1674, 0.0563], ["Si", 0.8331, 0.5002, 0.0558], ["Si", 0.0004, 0.834, 0.0552], ["Si", 0.9996, 0.3332, 0.0554], ["C", 0.1667, 0.5, 0.0696], ["C", 0.3333, 0.8333, 0.0696], ["C", 0.1667, 1.0, 0.0696], ["C", 0.3333, 0.3333, 0.0696], ["C", 0.5, 0.6667, 0.0696], ["C", 0.5, 0.1667, 0.0696], ["C", 0.6667, 0.5, 0.0696], ["C", 0.8333, 0.8333, 0.0696], ["C", 0.6667, 1.0, 0.0696], ["C", 0.8333, 0.3333, 0.0696], ["C", 0.0, 0.6667, 0.0696], ["C", 0.0, 0.1667, 0.0696], ["Si", 0.1667, 0.5, 0.1115], ["Si", 0.3333, 0.8333, 0.1115], ["Si", 0.1667, 1.0, 0.1115], ["Si", 0.3333, 0.3333, 0.1115], ["Si", 0.5, 0.6667, 0.1115], ["Si", 0.5, 0.1667, 0.1115], ["Si", 0.6667, 0.5, 0.1115], ["Si", 0.8333, 0.8333, 0.1115], ["Si", 0.6667, 1.0, 0.1115], ["Si", 0.8333, 0.3333, 0.1115], ["Si", 0.0, 0.6667, 0.1115], ["Si", 0.0, 0.1667, 0.1115], ["C", 0.1667, 0.6667, 0.1255], ["C", 0.3333, 0.0, 0.1255], ["C", 0.1667, 0.1667, 0.1255], ["C", 0.3333, 0.5, 0.1255], ["C", 0.5, 0.8333, 0.1255], ["C", 0.5, 0.3333, 0.1255], ["C", 0.6667, 0.6667, 0.1255], ["C", 0.8333, 0.0, 0.1255], ["C", 0.6667, 0.1667, 0.1255], ["C", 0.8333, 0.5, 0.1255], ["C", 0.0, 0.8333, 0.1255], ["C", 0.0, 0.3333, 0.1255], ["Si", 0.1667, 0.6667, 0.1673], ["Si", 0.3333, 0.0, 0.1673], ["Si", 0.1667, 0.1667, 0.1673], ["Si", 0.3333, 0.5, 0.1673], ["Si", 0.5, 0.8333, 0.1673], ["Si", 0.5, 0.3333, 0.1673], ["Si", 0.6667, 0.6667, 0.1673], ["Si", 0.8333, 0.0, 0.1673], ["Si", 0.6667, 0.1667, 0.1673], ["Si", 0.8333, 0.5, 0.1673], ["Si", 0.0, 0.8333, 0.1673], ["Si", 0.0, 0.3333, 0.1673], ["C", 1.0, 0.5, 0.1811], ["C", 0.1667, 0.8333, 0.1811], ["C", 0.0, 0.0, 0.1811], ["C", 0.1667, 0.3333, 0.1811], ["C", 0.3333, 0.6667, 0.1811], ["C", 0.3333, 0.1667, 0.1811], ["C", 0.5, 0.5, 0.1811], ["C", 0.6667, 0.8333, 0.1811], ["C", 0.5, 1.0, 0.1811], ["C", 0.6667, 0.3333, 0.1811], ["C", 0.8333, 0.6667, 0.1811], ["C", 0.8333, 0.1667, 0.1811], ["Si", 1.0, 0.5, 0.2231], ["Si", 0.1667, 0.8333, 0.2231], ["Si", 0.0, 0.0, 0.2231], ["Si", 0.1667, 0.3333, 0.2231], ["Si", 0.3333, 0.6667, 0.2231], ["Si", 0.3333, 0.1667, 0.2231], ["Si", 0.5, 0.5, 0.2231], ["Si", 0.6667, 0.8333, 0.2231], ["Si", 0.5, 1.0, 0.2231], ["Si", 0.6667, 0.3333, 0.2231], ["Si", 0.8333, 0.6667, 0.2231], ["Si", 0.8333, 0.1667, 0.2231], ["C", 0.1667, 0.6667, 0.237], ["C", 0.3333, 0.0, 0.237], ["C", 0.1667, 0.1667, 0.237], ["C", 0.3333, 0.5, 0.237], ["C", 0.5, 0.8333, 0.237], ["C", 0.5, 0.3333, 0.237], ["C", 0.6667, 0.6667, 0.237], ["C", 0.8333, 0.0, 0.237], ["C", 0.6667, 0.1667, 0.237], ["C", 0.8333, 0.5, 0.237], ["C", 0.0, 0.8333, 0.237], ["C", 0.0, 0.3333, 0.237], ["H", 0.1667, 0.6667, 0.2607], ["H", 0.3333, 0.0, 0.2607], ["H", 0.1667, 0.1667, 0.2607], ["H", 0.3333, 0.5, 0.2607], ["H", 0.5, 0.8333, 0.2607], ["H", 0.5, 0.3333, 0.2607], ["H", 0.6667, 0.6667, 0.2607], ["H", 0.8333, 0.0, 0.2607], ["H", 0.6667, 0.1667, 0.2607], ["H", 0.8333, 0.5, 0.2607], ["H", 0.0, 0.8333, 0.2607], ["H", 0.0, 0.3333, 0.2607], ["O", 0.5138, 0.9253, 0.7456], ["O", 0.6639, 0.0924, 0.6911], ["Si", 0.805, 0.3943, 0.7645], ["Sm", 0.4852, 0.149, 0.6802], ["O", 0.0794, 0.1706, 0.8152], ["Si", 0.1254, 0.9538, 0.8866], ["O", 0.1744, 0.3524, 0.9628], ["Sm", 0.5046, 0.3056, 0.7508], ["O", 0.6602, 0.1979, 0.8274], ["O", 0.5311, 0.6775, 0.8529], ["O", 0.7162, 0.4576, 0.7838], ["Sm", 0.1608, 0.5049, 0.676], ["O", 0.3268, 0.8925, 0.6917], ["O", 0.8374, 0.1661, 0.642], ["O", 0.3553, 0.2588, 0.8334], ["O", 0.6968, 0.4861, 0.919], ["O", 0.6741, 0.838, 0.6455], ["O", 0.4127, 0.6446, 0.7014], ["O", 0.8492, 0.6724, 0.6444], ["Sm", 0.8253, 0.4549, 0.8299], ["O", 0.8141, 0.7682, 0.804], ["O", 0.8952, 0.1994, 0.903], ["O", 0.9596, 0.9195, 0.8839], ["O", 0.2174, 0.104, 0.9063], ["O", 0.8264, 0.161, 0.9628], ["Si", 0.1854, 0.1937, 0.6557], ["O", 0.9506, 0.3581, 0.854], ["Sm", 0.7764, 0.0704, 0.7376], ["Sm", 0.9417, 0.9772, 0.7835], ["Sm", 0.3382, 0.4734, 0.8507], ["O", 0.9271, 0.328, 0.6912], ["O", 0.3372, 0.1807, 0.9625], ["O", 0.4971, 0.5008, 0.645], ["Si", 0.553, 0.8263, 0.838], ["O", 0.9964, 0.508, 0.964], ["O", 0.0414, 0.8765, 0.7536], ["O", 0.6369, 0.8517, 0.9632], ["Sm", 0.4963, 0.8424, 0.6739], ["Sm", 0.2802, 0.3132, 0.9274], ["O", 0.4201, 0.8461, 0.9205], ["O", 0.7634, 0.659, 0.7006], ["O", 0.1691, 0.3276, 0.6411], ["Sm", 0.267, 0.8664, 0.7464], ["O", 0.3103, 0.4213, 0.8012], ["Si", 0.5874, 0.4069, 0.8906], ["Si", 0.0105, 0.3541, 0.8869], ["O", 0.4488, 0.4288, 0.8936], ["O", 0.0033, 0.4807, 0.9058], ["Sm", 0.1538, 0.479, 0.7869], ["Sm", 0.2057, 0.7817, 0.8312], ["Sm", 0.7928, 0.7434, 0.8503], ["Sm", 0.8525, 0.9778, 0.9254], ["Sm", 0.494, 0.7121, 0.754], ["O", 0.2245, 0.2483, 0.6891], ["Sm", 0.8519, 0.1495, 0.8311], ["Sm", 0.5268, 0.5202, 0.6927], ["Si", 0.2533, 0.2478, 0.8051], ["O", 0.1702, 0.8369, 0.6426], ["Sm", 0.8187, 0.3295, 0.936], ["O", 0.3485, 0.6891, 0.9656], ["Si", 0.484, 0.842, 0.9522], ["O", 0.9855, 0.9986, 0.9616], ["O", 0.5384, 0.2331, 0.8939], ["O", 0.5395, 0.5273, 0.7445], ["O", 0.2173, 0.97, 0.8567], ["O", 0.0044, 0.4961, 0.643], ["O", 0.4936, 0.0047, 0.6425], ["O", 0.2166, 0.5822, 0.8297], ["O", 0.5885, 0.3553, 0.7028], ["O", 0.7415, 0.8497, 0.7464], ["O", 0.5289, 0.8039, 0.8021], ["Si", 0.6863, 0.6079, 0.9402], ["O", 0.9212, 0.3979, 0.7887], ["O", 0.3267, 0.6683, 0.644], ["O", 0.6734, 0.481, 0.8601], ["O", 0.0814, 0.6572, 0.6909], ["O", 0.8187, 0.6594, 0.9639], ["O", 0.2804, 0.1903, 0.7742], ["O", 0.3196, 0.9329, 0.7939], ["O", 0.659, 0.3165, 0.9654], ["O", 0.6808, 0.2283, 0.7564], ["O", 0.8779, 0.0546, 0.6919], ["Sm", 0.1447, 0.0893, 0.7269], ["O", 0.9689, 0.6767, 0.8408], ["Sm", 0.4528, 0.13, 0.8496], ["Sm", 0.556, 0.0218, 0.7899], ["O", 0.4967, 0.9912, 0.9667], ["O", 0.6701, 0.3305, 0.6461], ["O", 0.7246, 0.9328, 0.8484], ["O", 0.0874, 0.913, 0.6905], ["O", 0.1536, 0.8407, 0.9066], ["Sm", 0.8641, 0.8513, 0.6735], ["Si", 0.1628, 0.8224, 0.6783], ["Si", 0.8303, 0.1662, 0.6774], ["O", 0.5298, 0.5216, 0.9605], ["O", 0.1919, 0.844, 0.9639], ["O", 0.2564, 0.6562, 0.7586], ["O", 0.038, 0.0435, 0.6426], ["O", 0.4553, 0.9028, 0.8471], ["Sm", 0.7968, 0.6721, 0.7521], ["O", 0.3628, 0.1057, 0.7262], ["O", 0.0048, 0.149, 0.749], ["O", 0.7849, 0.0658, 0.7886], ["Sm", 0.1586, 0.6682, 0.9316], ["Sm", 0.348, 0.026, 0.9321], ["Sm", 0.8323, 0.4936, 0.682], ["O", 0.32, 0.1725, 0.6429], ["O", 0.8669, 0.5026, 0.7367], ["O", 0.7105, 0.7398, 0.9195], ["O", 0.1741, 0.3792, 0.8885]]}, "structure_after_r2scan": {"lattice_angstrom": [[9.228, 5.328, 0.0], [-9.228, 5.328, 0.0], [0.0, 0.0, 45.149]], "sites_fractional": [["Si", 0.9994, 0.4978, 0.6074], ["Si", 0.1669, 0.8307, 0.6061], ["Si", 0.0061, 0.005, 0.6052], ["Si", 0.1676, 0.335, 0.6036], ["Si", 0.3312, 0.6649, 0.6071], ["Si", 0.3357, 0.1668, 0.6046], ["Si", 0.5004, 0.4995, 0.608], ["Si", 0.6681, 0.8307, 0.6075], ["Si", 0.5002, 0.9979, 0.6067], ["Si", 0.6664, 0.3302, 0.609], ["Si", 0.8347, 0.6625, 0.6075], ["Si", 0.8335, 0.1648, 0.6065], ["C", 0.1658, 0.6649, 0.5927], ["C", 0.3334, 0.9989, 0.5928], ["C", 0.1701, 0.1687, 0.5913], ["C", 0.3346, 0.5009, 0.5927], ["C", 0.5009, 0.831, 0.5935], ["C", 0.502, 0.3331, 0.5935], ["C", 0.6683, 0.6652, 0.5936], ["C", 0.8352, 0.9988, 0.5934], ["C", 0.6674, 0.1654, 0.5934], ["C", 0.8325, 0.4964, 0.5935], ["C", 0.0008, 0.8341, 0.5935], ["C", 0.9993, 0.3316, 0.5925], ["Si", 0.1663, 0.6661, 0.5513], ["Si", 0.3335, 0.9997, 0.551], ["Si", 0.1673, 0.1669, 0.5501], ["Si", 0.334, 0.5007, 0.5511], ["Si", 0.5001, 0.8326, 0.5516], ["Si", 0.5011, 0.3337, 0.5515], ["Si", 0.6668, 0.6661, 0.5517], ["Si", 0.8332, 0.9993, 0.5513], ["Si", 0.6669, 0.1669, 0.5516], ["Si", 0.8327, 0.4989, 0.5517], ["Si", 0.9996, 0.8332, 0.5513], ["Si", 0.9994, 0.3333, 0.551], ["C", 0.1667, 0.5, 0.5374], ["C", 0.3333, 0.8333, 0.5374], ["C", 0.1667, 1.0, 0.5374], ["C", 0.3333, 0.3333, 0.5374], ["C", 0.5, 0.6667, 0.5374], ["C", 0.5, 0.1667, 0.5374], ["C", 0.6667, 0.5, 0.5374], ["C", 0.8333, 0.8333, 0.5374], ["C", 0.6667, 1.0, 0.5374], ["C", 0.8333, 0.3333, 0.5374], ["C", 0.0, 0.6667, 0.5374], ["C", 0.0, 0.1667, 0.5374], ["Si", 0.1667, 0.5, 0.4954], ["Si", 0.3333, 0.8333, 0.4954], ["Si", 0.1667, 1.0, 0.4954], ["Si", 0.3333, 0.3333, 0.4954], ["Si", 0.5, 0.6667, 0.4954], ["Si", 0.5, 0.1667, 0.4954], ["Si", 0.6667, 0.5, 0.4954], ["Si", 0.8333, 0.8333, 0.4954], ["Si", 0.6667, 1.0, 0.4954], ["Si", 0.8333, 0.3333, 0.4954], ["Si", 0.0, 0.6667, 0.4954], ["Si", 0.0, 0.1667, 0.4954], ["C", 0.1667, 0.6667, 0.4815], ["C", 0.3333, 0.0, 0.4815], ["C", 0.1667, 0.1667, 0.4815], ["C", 0.3333, 0.5, 0.4815], ["C", 0.5, 0.8333, 0.4815], ["C", 0.5, 0.3333, 0.4815], ["C", 0.6667, 0.6667, 0.4815], ["C", 0.8333, 0.0, 0.4815], ["C", 0.6667, 0.1667, 0.4815], ["C", 0.8333, 0.5, 0.4815], ["C", 0.0, 0.8333, 0.4815], ["C", 0.0, 0.3333, 0.4815], ["Si", 0.1667, 0.6667, 0.4397], ["Si", 0.3333, 0.0, 0.4397], ["Si", 0.1667, 0.1667, 0.4397], ["Si", 0.3333, 0.5, 0.4397], ["Si", 0.5, 0.8333, 0.4397], ["Si", 0.5, 0.3333, 0.4397], ["Si", 0.6667, 0.6667, 0.4397], ["Si", 0.8333, 0.0, 0.4397], ["Si", 0.6667, 0.1667, 0.4397], ["Si", 0.8333, 0.5, 0.4397], ["Si", 0.0, 0.8333, 0.4397], ["Si", 0.0, 0.3333, 0.4397], ["C", 1.0, 0.5, 0.4258], ["C", 0.1667, 0.8333, 0.4258], ["C", 0.0, 0.0, 0.4258], ["C", 0.1667, 0.3333, 0.4258], ["C", 0.3333, 0.6667, 0.4258], ["C", 0.3333, 0.1667, 0.4258], ["C", 0.5, 0.5, 0.4258], ["C", 0.6667, 0.8333, 0.4258], ["C", 0.5, 1.0, 0.4258], ["C", 0.6667, 0.3333, 0.4258], ["C", 0.8333, 0.6667, 0.4258], ["C", 0.8333, 0.1667, 0.4258], ["Si", 1.0, 0.5, 0.3839], ["Si", 0.1667, 0.8333, 0.3839], ["Si", 0.0, 0.0, 0.3839], ["Si", 0.1667, 0.3333, 0.3839], ["Si", 0.3333, 0.6667, 0.3839], ["Si", 0.3333, 0.1667, 0.3839], ["Si", 0.5, 0.5, 0.3839], ["Si", 0.6667, 0.8333, 0.3839], ["Si", 0.5, 1.0, 0.3839], ["Si", 0.6667, 0.3333, 0.3839], ["Si", 0.8333, 0.6667, 0.3839], ["Si", 0.8333, 0.1667, 0.3839], ["C", 0.1667, 0.6667, 0.3699], ["C", 0.3333, 0.0, 0.3699], ["C", 0.1667, 0.1667, 0.3699], ["C", 0.3333, 0.5, 0.3699], ["C", 0.5, 0.8333, 0.3699], ["C", 0.5, 0.3333, 0.3699], ["C", 0.6667, 0.6667, 0.3699], ["C", 0.8333, 0.0, 0.3699], ["C", 0.6667, 0.1667, 0.3699], ["C", 0.8333, 0.5, 0.3699], ["C", 0.0, 0.8333, 0.3699], ["C", 0.0, 0.3333, 0.3699], ["H", 0.1667, 0.6667, 0.3462], ["H", 0.3333, 0.0, 0.3462], ["H", 0.1667, 0.1667, 0.3462], ["H", 0.3333, 0.5, 0.3462], ["H", 0.5, 0.8333, 0.3462], ["H", 0.5, 0.3333, 0.3462], ["H", 0.6667, 0.6667, 0.3462], ["H", 0.8333, 0.0, 0.3462], ["H", 0.6667, 0.1667, 0.3462], ["H", 0.8333, 0.5, 0.3462], ["H", 0.0, 0.8333, 0.3462], ["H", 0.0, 0.3333, 0.3462], ["Si", 0.9933, 0.4977, 0.0002], ["Si", 0.169, 0.8336, 0.9996], ["Si", 0.0011, 0.0033, 0.9973], ["Si", 0.1647, 0.3385, 0.9991], ["Si", 0.3328, 0.6657, 0.0032], ["Si", 0.3315, 0.1708, 0.9995], ["Si", 0.5041, 0.5033, 0.9992], ["Si", 0.6648, 0.8362, 0.002], ["Si", 0.5012, 0.0028, 0.004], ["Si", 0.6607, 0.3293, 0.0012], ["Si", 0.8316, 0.6675, 0.0], ["Si", 0.8311, 0.1647, 0.9991], ["C", 0.1642, 0.6646, 0.014], ["C", 0.3328, 0.0032, 0.014], ["C", 0.1645, 0.1692, 0.0129], ["C", 0.3358, 0.5006, 0.0137], ["C", 0.4987, 0.8337, 0.0161], ["C", 0.4972, 0.3354, 0.014], ["C", 0.6666, 0.6699, 0.0139], ["C", 0.8338, 0.9999, 0.0133], ["C", 0.6678, 0.1669, 0.0153], ["C", 0.8292, 0.5003, 0.0141], ["C", 0.001, 0.835, 0.0121], ["C", 0.9967, 0.3329, 0.0136], ["Si", 0.1656, 0.6659, 0.0559], ["Si", 0.3328, 0.0009, 0.0559], ["Si", 0.1659, 0.167, 0.055], ["Si", 0.3339, 0.4993, 0.0557], ["Si", 0.5001, 0.8332, 0.0571], ["Si", 0.499, 0.3338, 0.0557], ["Si", 0.6665, 0.667, 0.0559], ["Si", 0.834, 0.0002, 0.0555], ["Si", 0.6676, 0.1671, 0.0564], ["Si", 0.8326, 0.5, 0.0557], ["Si", 0.0002, 0.8339, 0.0549], ["Si", 0.999, 0.3328, 0.0554], ["C", 0.1667, 0.5, 0.0696], ["C", 0.3333, 0.8333, 0.0696], ["C", 0.1667, 1.0, 0.0696], ["C", 0.3333, 0.3333, 0.0696], ["C", 0.5, 0.6667, 0.0696], ["C", 0.5, 0.1667, 0.0696], ["C", 0.6667, 0.5, 0.0696], ["C", 0.8333, 0.8333, 0.0696], ["C", 0.6667, 1.0, 0.0696], ["C", 0.8333, 0.3333, 0.0696], ["C", 0.0, 0.6667, 0.0696], ["C", 0.0, 0.1667, 0.0696], ["Si", 0.1667, 0.5, 0.1115], ["Si", 0.3333, 0.8333, 0.1115], ["Si", 0.1667, 1.0, 0.1115], ["Si", 0.3333, 0.3333, 0.1115], ["Si", 0.5, 0.6667, 0.1115], ["Si", 0.5, 0.1667, 0.1115], ["Si", 0.6667, 0.5, 0.1115], ["Si", 0.8333, 0.8333, 0.1115], ["Si", 0.6667, 1.0, 0.1115], ["Si", 0.8333, 0.3333, 0.1115], ["Si", 0.0, 0.6667, 0.1115], ["Si", 0.0, 0.1667, 0.1115], ["C", 0.1667, 0.6667, 0.1255], ["C", 0.3333, 0.0, 0.1255], ["C", 0.1667, 0.1667, 0.1255], ["C", 0.3333, 0.5, 0.1255], ["C", 0.5, 0.8333, 0.1255], ["C", 0.5, 0.3333, 0.1255], ["C", 0.6667, 0.6667, 0.1255], ["C", 0.8333, 0.0, 0.1255], ["C", 0.6667, 0.1667, 0.1255], ["C", 0.8333, 0.5, 0.1255], ["C", 0.0, 0.8333, 0.1255], ["C", 0.0, 0.3333, 0.1255], ["Si", 0.1667, 0.6667, 0.1673], ["Si", 0.3333, 0.0, 0.1673], ["Si", 0.1667, 0.1667, 0.1673], ["Si", 0.3333, 0.5, 0.1673], ["Si", 0.5, 0.8333, 0.1673], ["Si", 0.5, 0.3333, 0.1673], ["Si", 0.6667, 0.6667, 0.1673], ["Si", 0.8333, 0.0, 0.1673], ["Si", 0.6667, 0.1667, 0.1673], ["Si", 0.8333, 0.5, 0.1673], ["Si", 0.0, 0.8333, 0.1673], ["Si", 0.0, 0.3333, 0.1673], ["C", 1.0, 0.5, 0.1811], ["C", 0.1667, 0.8333, 0.1811], ["C", 0.0, 0.0, 0.1811], ["C", 0.1667, 0.3333, 0.1811], ["C", 0.3333, 0.6667, 0.1811], ["C", 0.3333, 0.1667, 0.1811], ["C", 0.5, 0.5, 0.1811], ["C", 0.6667, 0.8333, 0.1811], ["C", 0.5, 1.0, 0.1811], ["C", 0.6667, 0.3333, 0.1811], ["C", 0.8333, 0.6667, 0.1811], ["C", 0.8333, 0.1667, 0.1811], ["Si", 1.0, 0.5, 0.2231], ["Si", 0.1667, 0.8333, 0.2231], ["Si", 0.0, 0.0, 0.2231], ["Si", 0.1667, 0.3333, 0.2231], ["Si", 0.3333, 0.6667, 0.2231], ["Si", 0.3333, 0.1667, 0.2231], ["Si", 0.5, 0.5, 0.2231], ["Si", 0.6667, 0.8333, 0.2231], ["Si", 0.5, 1.0, 0.2231], ["Si", 0.6667, 0.3333, 0.2231], ["Si", 0.8333, 0.6667, 0.2231], ["Si", 0.8333, 0.1667, 0.2231], ["C", 0.1667, 0.6667, 0.237], ["C", 0.3333, 0.0, 0.237], ["C", 0.1667, 0.1667, 0.237], ["C", 0.3333, 0.5, 0.237], ["C", 0.5, 0.8333, 0.237], ["C", 0.5, 0.3333, 0.237], ["C", 0.6667, 0.6667, 0.237], ["C", 0.8333, 0.0, 0.237], ["C", 0.6667, 0.1667, 0.237], ["C", 0.8333, 0.5, 0.237], ["C", 0.0, 0.8333, 0.237], ["C", 0.0, 0.3333, 0.237], ["H", 0.1667, 0.6667, 0.2607], ["H", 0.3333, 0.0, 0.2607], ["H", 0.1667, 0.1667, 0.2607], ["H", 0.3333, 0.5, 0.2607], ["H", 0.5, 0.8333, 0.2607], ["H", 0.5, 0.3333, 0.2607], ["H", 0.6667, 0.6667, 0.2607], ["H", 0.8333, 0.0, 0.2607], ["H", 0.6667, 0.1667, 0.2607], ["H", 0.8333, 0.5, 0.2607], ["H", 0.0, 0.8333, 0.2607], ["H", 0.0, 0.3333, 0.2607], ["O", 0.4954, 0.8945, 0.745], ["O", 0.6643, 0.0785, 0.6909], ["Si", 0.7879, 0.3653, 0.7652], ["Sm", 0.4719, 0.1296, 0.6803], ["O", 0.072, 0.1523, 0.8183], ["Si", 0.1177, 0.9235, 0.8848], ["O", 0.1721, 0.3617, 0.9636], ["Sm", 0.4789, 0.2757, 0.7539], ["O", 0.6329, 0.1607, 0.8303], ["O", 0.5079, 0.6469, 0.8563], ["O", 0.6967, 0.4296, 0.7833], ["Sm", 0.1621, 0.4927, 0.6778], ["O", 0.3198, 0.8746, 0.6908], ["O", 0.8377, 0.1581, 0.6425], ["O", 0.347, 0.2209, 0.8326], ["O", 0.6939, 0.4806, 0.9203], ["O", 0.6746, 0.8333, 0.6441], ["O", 0.3958, 0.6182, 0.7017], ["O", 0.8455, 0.6613, 0.6434], ["Sm", 0.792, 0.423, 0.8306], ["O", 0.7972, 0.7384, 0.8079], ["O", 0.8852, 0.1776, 0.9011], ["O", 0.9547, 0.8979, 0.887], ["O", 0.2301, 0.0824, 0.9002], ["O", 0.8216, 0.1537, 0.9631], ["Si", 0.1828, 0.1867, 0.6551], ["O", 0.9314, 0.3421, 0.8543], ["Sm", 0.764, 0.0541, 0.7391], ["Sm", 0.9314, 0.9449, 0.7864], ["Sm", 0.3218, 0.435, 0.8483], ["O", 0.9248, 0.3147, 0.692], ["O", 0.3265, 0.1699, 0.963], ["O", 0.4945, 0.498, 0.6435], ["Si", 0.5316, 0.7956, 0.8414], ["O", 0.982, 0.4972, 0.9641], ["O", 0.0166, 0.8433, 0.7517], ["O", 0.6412, 0.8421, 0.9642], ["Sm", 0.4965, 0.8269, 0.6747], ["Sm", 0.2363, 0.2708, 0.9276], ["O", 0.4382, 0.843, 0.9203], ["O", 0.7472, 0.6326, 0.7002], ["O", 0.1684, 0.3214, 0.6408], ["Sm", 0.2306, 0.8148, 0.7435], ["O", 0.3096, 0.3762, 0.796], ["Si", 0.5723, 0.3826, 0.8951], ["Si", 0.997, 0.337, 0.8861], ["O", 0.4283, 0.392, 0.899], ["O", 0.9926, 0.4619, 0.9057], ["Sm", 0.1178, 0.3987, 0.7796], ["Sm", 0.1781, 0.7245, 0.8306], ["Sm", 0.771, 0.7124, 0.8566], ["Sm", 0.8386, 0.9613, 0.9257], ["Sm", 0.4704, 0.6766, 0.7567], ["O", 0.226, 0.242, 0.6886], ["Sm", 0.836, 0.1217, 0.8342], ["Sm", 0.5041, 0.4846, 0.6919], ["Si", 0.2378, 0.2053, 0.8057], ["O", 0.1664, 0.8275, 0.642], ["Sm", 0.795, 0.3112, 0.9345], ["O", 0.3537, 0.6851, 0.9662], ["Si", 0.4906, 0.8346, 0.9526], ["O", 0.9993, 0.0108, 0.961], ["O", 0.5498, 0.2179, 0.9002], ["O", 0.5207, 0.4991, 0.7443], ["O", 0.1846, 0.9296, 0.8524], ["O", 0.0002, 0.4888, 0.6431], ["O", 0.4909, 0.9918, 0.6422], ["O", 0.1956, 0.5229, 0.8255], ["O", 0.5838, 0.3318, 0.7059], ["O", 0.7374, 0.8328, 0.7465], ["O", 0.512, 0.7747, 0.8054], ["Si", 0.6764, 0.5996, 0.941], ["O", 0.896, 0.3627, 0.7904], ["O", 0.3232, 0.6591, 0.6434], ["O", 0.638, 0.4454, 0.8627], ["O", 0.0754, 0.6491, 0.692], ["O", 0.8152, 0.6664, 0.9636], ["O", 0.2363, 0.1183, 0.7767], ["O", 0.2816, 0.8673, 0.7916], ["O", 0.6436, 0.3079, 0.9663], ["O", 0.6608, 0.2002, 0.7573], ["O", 0.8866, 0.0498, 0.6933], ["Sm", 0.1229, 0.0696, 0.727], ["O", 0.9439, 0.6408, 0.8457], ["Sm", 0.4299, 0.0922, 0.8564], ["Sm", 0.5254, 0.9886, 0.7914], ["O", 0.5022, 0.983, 0.9673], ["O", 0.6589, 0.3212, 0.6452], ["O", 0.6995, 0.9033, 0.8531], ["O", 0.0846, 0.9017, 0.6894], ["O", 0.1583, 0.8195, 0.9047], ["Sm", 0.8537, 0.8327, 0.6737], ["Si", 0.1573, 0.8096, 0.6772], ["Si", 0.8315, 0.1541, 0.6779], ["O", 0.5282, 0.5191, 0.9622], ["O", 0.1873, 0.8322, 0.9638], ["O", 0.2274, 0.6008, 0.7546], ["O", 0.0363, 0.0379, 0.6425], ["O", 0.4253, 0.8632, 0.8495], ["Sm", 0.7807, 0.6418, 0.7513], ["O", 0.3396, 0.0823, 0.7257], ["O", 0.0101, 0.1699, 0.7529], ["O", 0.7673, 0.034, 0.7904], ["Sm", 0.159, 0.646, 0.9322], ["Sm", 0.3509, 0.0151, 0.933], ["Sm", 0.8247, 0.4732, 0.6814], ["O", 0.3182, 0.1682, 0.6422], ["O", 0.8632, 0.4747, 0.738], ["O", 0.6903, 0.7196, 0.9178], ["O", 0.1582, 0.3584, 0.8872]]}, "definitions": "The barrier for holes is the channel's valence edge less the insulator's, and that for electrons is the insulator's conduction edge less the channel's. By our own rule, the glass's valence edge passes over one filled level for every 20 anions, which in oxides usually puts it 0.2 to 0.7 eV under the highest, and with nitrogen can put it further. Its conduction edge passes over up to as many empty levels that are spread over fewer than ten atoms.", "run_times": ["r²SCAN and HSE06 on the channel's crystal in our DFT code (8 atoms): 8 s on 16 vCPUs (Intel Xeon).", "melt, quench and vibrations of the glass with PET-MAD, 6 runs (98 atoms): 965 to 2,039 s each on 4 vCPUs (AMD EPYC, Intel Xeon).", "r²SCAN relaxation of the glass in our DFT code, 6 runs (98 atoms): 148 to 1,023 s each on 16 vCPUs (Intel Xeon).", "levels of the glass in our DFT code, once with HSE06 and twice with dielectric-dependent PBE0, 6 runs (98 atoms): 251 to 638 s each on 16 vCPUs (Intel Xeon).", "melt and quench of the insulator on the channel with PET-MAD, 10 runs (278 atoms): 823 to 2,029 s each on 16 vCPUs (AMD EPYC, Intel Xeon).", "r²SCAN relaxation of the stack in our DFT code, 10 runs (374 atoms): 211 to 710 s each on 16 vCPUs (Intel Xeon)."]}